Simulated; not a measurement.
{"formula": "Ba5GaAl5", "space_group": "P-6m2", "property": "magnetic ground state among collinear orders", "method": {"name": "r²SCAN", "program": "dft", "known_error": "On metals with no moment on V to Ni or in an f shell in our tests, it told rightly whether a magnet has a net moment or is an antiferromagnet in 4 of 7, gave moments to 7 of 18 that have no magnetic order, and made weak magnets' moments several times too large. Its competing phases and elements may have used one too. Put on one zero, their energies agreed within 0.13 meV per atom in nine of ten, but about one magnetic run in fifty ended in another state."}, "notes": ["The moments are spins alone, and a site's is that within a sphere whose radius is about 0.4 of its atom's shortest bond.", "A label such as Ba1 counts that element's sites, in the structure's order.", "r²SCAN can give a metal moments that are too large, or that the real one lacks, and can choose the wrong order."], "caution": "Some of these results are doubtful; see the notes after them.", "values": {"magnetic_order": "ferromagnetic", "kind_of_order_is_decided_in_this_method": false, "net_moment_μB_per_formula_unit": 0.95, "magnetisation_T": 0.031, "site_moments_μB": {"Ba1": 0.07, "Ga": 0.32}, "spin_polarisation_at_fermi_level_percent": -15, "list_of_orders": [{"order": "parallel spins", "energy_meV_per_magnetic_atom": 0}, {"order": "spins opposed in all of the Ga–Ga pairs at 11.31 Å", "energy_meV_per_magnetic_atom": 3.8}, {"order": "no moments", "energy_meV_per_magnetic_atom": 37}]}, "structure": {"cell": {"a": 6.019, "c": 11.312}, "sites": [["Ba", "1a", 0, 0, 0], ["Ba", "2h", "1/3", "2/3", 0.3283], ["Ba", "2i", "2/3", "1/3", 0.2056], ["Ga", "1c", "1/3", "2/3", 0], ["Al", "2g", 0, 0, 0.324], ["Al", "3k", 0.8236, 0.1764, 0.5]], "relaxed_in": "r²SCAN", "starting_structure": "a calculated one from the Alexandria database"}, "ground_state": {"method": "r²SCAN", "program": "dft", "energy_above_hull_meV_per_atom": 17}, "notes_on_the_results": {"notes": ["By their coarse meshes of k-points, the list's energies can be several meV off.", "The polarisation is averaged over about 0.1 eV, and is negative since it favours the minority spin.", "The magnetic order is undecided, since the lowest states are too close to rank with confidence. One of them has opposed spins and no net moment, and the values are for another.", "This is the lowest state found from five collinear starts. The list's distances and energies, per Ga, are from rougher runs with fewer k-points, on the structure relaxed from parallel spins. With the full k-points, and relaxed only where that promised a gain, the best other state lies 2.9 meV per Ga higher."]}}